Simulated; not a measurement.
{"formula": "PoS", "space_group": "P1", "property": "relaxed structure and formation energy", "method": {"name": "r²SCAN+rVV10", "program": "our DFT code", "known_error": "On layered crystals in our tests, it missed measured formation enthalpies by 0.08 eV per atom and volumes by 1.9% on average."}, "notes": ["A learned potential took the relaxation's first steps, and DFT finished it. No distortion of lower symmetry was looked for, except any that an order of spins or orbitals brings, so the crystal may be unstable against one.", "The values with spin–orbit coupling rest on a further run, with no atom moved. All the others leave it out. In our tests on six compounds, our DFT code and VASP differed by 0.01 eV per atom on average in the coupling's effect on the formation energy.", "The hull is built from a list of measured and predicted phases of these elements, in the same method. Most of those were relaxed by a learned potential and then loosely by DFT, which in a few left the potential's cell as it was.", "Without spin–orbit coupling, which lowers free atoms of Tl, Pb, Bi and Po, the cohesive energy is too high.", "The density takes Po's mass number as 209.", "A label such as Po1 counts that element's sites, in the structure's order.", "Rough estimates, from structures that learned potentials relaxed, put some other structures of this formula higher, and DFT didn't calculate them.", "Nearly all the compounds of Po from which the hull is built are copies of like elements' compounds, so a missing competing phase is likelier than usual.", "Polonium has no stable isotope, so this crystal is radioactive.", "Its two gaps alone don't show whether spin–orbit coupling has inverted the bands.", "Without spin–orbit coupling, the gap in r²SCAN+rVV10 of a compound of Pb, Bi or Po can be far wider than the real one, as it is in PbTe and Bi₂Te₃.", "With spin–orbit coupling a gap in r²SCAN+rVV10 is usually too narrow, unless the bands are inverted, so it needn't be nearer the real one than the gap without."], "structure": {"cell": {"a": 4.104, "b": 4.424, "c": 10.712, "alpha": 88.86, "beta": 89.45, "gamma": 63.56}, "sites": [["Po", "1a", 0, 0, 0], ["Po", "1a", -0.0056, 0.984, 0.5287], ["Po", "1a", 0.6769, 0.6835, 0.3382], ["S", "1a", 0.4402, 0.2094, 0.6993], ["S", "1a", 0.4628, 0.1716, 0.1673], ["S", "1a", 0.6343, 0.8254, 0.8338]], "relaxed_in": "r²SCAN+rVV10", "before_relaxation": {"source": "a guess, made by putting other elements into another crystal's structure, with its cell estimated from like compounds, by learned potentials and a fit to DFT's volumes", "space_group": "P1", "cell": {"a": 4.287, "b": 4.546, "c": 10.31, "alpha": 88.03, "beta": 88.52, "gamma": 65.65}, "sites": [["Po", "1a", 0, 0, 0], ["Po", "1a", 0.0149, 0.9698, 0.519], ["Po", "1a", 0.7136, 0.658, 0.3372], ["S", "1a", 0.4947, 0.1904, 0.6905], ["S", "1a", 0.5079, 0.1567, 0.1685], ["S", "1a", 0.6683, 0.828, 0.8308]]}}, "values": {"formation_energy_eV_per_atom": -0.005, "energy_above_hull_meV_per_atom": 7, "cohesive_energy_eV_per_atom": 2.77, "band_gap_eV": 0.78, "gap_is_direct": false, "least_direct_gap_eV": 0.97, "density_g_per_cm3": 6.9, "volume_Å3_per_atom": 29.02, "magnetic_order": "none", "formation_energy_with_spin_orbit_eV_per_atom": 0.006, "band_gap_with_spin_orbit_eV": 0.35, "least_direct_gap_with_spin_orbit_eV": 0.74, "dimensions_of_bonding": 2, "is_polar": true, "nearest_neighbours_Å": {"S–S": 2.08, "Po–S": 2.64}, "neighbours": {"Po1": "4 S at 2.67 to 2.97 Å [PoS₄ square, uneven bonds, angles 81 to 94°]", "Po2": "2 S at 2.73 and 3.07 Å and 3 Po (1 at 3.05, 1 at 3.23 and 1 at 3.41 Å) [1 more S at 3.56 Å]", "Po3": "2 S at 2.64 and 3.35 Å and 3 Po (1 at 3.05, 1 at 3.23 and 1 at 3.41 Å) [1 more S at 3.53 Å]", "S1": "1 S at 2.08 Å and 2 Po at 2.73 and 3.07 Å", "S2": "4 Po (3 at 2.64 to 2.97 and 1 at 3.35 Å)", "S3": "1 S at 2.08 Å and 2 Po at 2.68 and 2.95 Å"}, "lowest_mixture_of_other_formulas": [{"formula": "Po", "space_group": "P3_221", "share_of_atoms": 0.5, "formation_energy_eV_per_atom": -0.024, "lies_below_the_elements_reference": true, "structure_is_by_analogy": true}, {"formula": "S", "share_of_atoms": 0.5}], "energy_above_that_mixture_meV_per_atom": 7}, "notes_on_the_results": {"notes": ["Through its 4 S, Po1 shares edges with 2 Po, and corners with 4 Po (Po–S–Po 98 to 155°). Through its 2 S, Po2 shares corners with 2 Po (Po–S–Po 90°). Through its 2 S, Po3 shares corners with 6 Po (Po–S–Po 94 to 155°).", "The strongest bonds, judged by their lengths, form layers, and the shortest contact between those is Po–S at 3.35 Å.", "The formation energy is relative to simple cubic Po and orthorhombic S₈.", "The relaxed crystal is itself among the listed phases, one built by analogy with a form of TeSe.", "No moments survive from a start with parallel spins.", "The band gap is indirect, from a point near k = (−0.25, 0.24, 0.35) to Γ. The least direct gap lies at the zone-boundary point k = (0, 0, 0.5). Here k is in the reciprocal axes of the conventional cell."]}, "run_times": {"relaxation_and_ground_state": ["The learned potential PET-MAD, first guess at the structure, which DFT may not use (6 atoms): 11 s on 4 vCPUs (Intel Xeon).", "Our DFT code, r²SCAN+rVV10 single point, 2 runs (6 atoms): 52 s (72 k-points) and 1.9 min (50 k-points, spin-polarised) on 4 vCPUs (Intel Xeon).", "Our DFT code, r²SCAN+rVV10 relaxation, unconverged (6 atoms, 112 k-points, 30 steps): 5.9 min on 16 vCPUs (Intel Xeon).", "Our DFT code, r²SCAN+rVV10 relaxation, 2 runs (6 atoms): 1.7 min (140 k-points, 10 steps) and 4.2 min (216 k-points, 15 steps) on 16 vCPUs (Intel Xeon).", "Our DFT code, r²SCAN+rVV10 single point with band energies, 3 runs (6 atoms, 160 k-points): from 28 s (bands at 68 k-points) to 51 s (bands at 411 k-points) on 16 vCPUs (Intel Xeon), summing to 1.9 min.", "Our DFT code, r²SCAN+rVV10+SOC single point with band energies, 2 runs (6 atoms, 72 k-points): 45 s (bands at 14 k-points) and 12 min (with a search for the band edges over many further k-points) on 16 vCPUs (Intel Xeon).", "Together these used 7.3 vCPU-hours."]}}